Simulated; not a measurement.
{"formula": "Sc2NpPuO8", "space_group": "Cmmm", "property": "magnetic ground state among collinear orders", "method": {"name": "r²SCAN", "program": "dft", "known_error": "On compounds of Ce, Yb and the actinides in our tests, it told rightly whether a magnet has a net moment or is an antiferromagnet in 29 of 41, and gave moments to 30 of 43 that have no magnetic order."}, "notes": ["The moments are spins alone, and a site's is that within a sphere whose radius is about 0.4 of its atom's shortest bond.", "A label such as O1 counts that element's sites, in the structure's order.", "A partly filled 5f shell has several states in r²SCAN, and a calculation can end in one that is up to 0.1 eV per atom above the lowest, with another gap and another ranking of the magnetic orders.", "The moments on neptunium and plutonium are the spins alone, without the orbital moment, which opposes the spin and is usually as large or larger. The real moments on neptunium and plutonium, and their order, may be quite different, or they may vanish.", "r²SCAN puts the filled 5f levels of neptunium and plutonium too high and the empty ones too low, so the real gap may be much wider than r²SCAN's, as it was by 1.5 to 2 eV in our tests of three dioxides."], "caution": "Some of these results are doubtful; see the notes after them.", "values": {"magnetic_order": "ferromagnetic", "kind_of_order_is_decided_in_this_method": false, "net_moment_μB_per_formula_unit": 5.0, "magnetisation_T": 0.36, "site_moments_μB": {"Np": 1.11, "Pu": 3.43, "O1": -0.05, "O2": -0.05, "O3": -0.06}, "list_of_orders": [{"order": "spins opposed in none of the Np–Pu pairs at 3.43 Å, half of the Np–Np pairs at 4.83 Å and none at 6.86 Å", "energy_meV_per_magnetic_atom": -65}, {"order": "spins opposed in none of the Np–Pu pairs at 3.43 Å, all of the Np–Np pairs at 4.83 Å and none at 6.86 Å", "energy_meV_per_magnetic_atom": -64}, {"order": "spins opposed in half of the Np–Pu pairs at 3.43 Å, half of the Np–Np pairs at 4.83 Å and all at 6.86 Å", "energy_meV_per_magnetic_atom": -51}, {"order": "spins opposed in all of the Np–Pu pairs at 3.43 Å, all of the Np–Np pairs at 4.83 Å and none at 6.86 Å", "energy_meV_per_magnetic_atom": -38}, {"order": "parallel spins", "energy_meV_per_magnetic_atom": 0}]}, "structure": {"cell": {"a": 6.804, "b": 6.869, "c": 6.835}, "sites": [["Sc", "4k", 0, 0, 0.2554], ["Np", "2b", 0.5, 0, 0], ["Pu", "2c", 0.5, 0, 0.5], ["O", "4g", 0.2009, 0, 0], ["O", "4h", 0.1864, 0, 0.5], ["O", "8n", 0, 0.3052, 0.2349]], "relaxed_in": "r²SCAN", "starting_structure": "a calculated one from the Alexandria database"}, "ground_state": {"method": "r²SCAN", "program": "dft", "energy_above_hull_meV_per_atom": 68}, "notes_on_the_results": {"notes": ["By their coarse meshes of k-points, the list's energies can be several meV off.", "The magnetic order is undecided, since the lowest states are too close to rank with confidence. One of them has opposed spins and no net moment, and the values are for another.", "This is the lowest state found from 11 collinear starts. The list's distances and energies, per Np or Pu atom, are from rougher runs with fewer k-points, on the structure relaxed from parallel spins. With the two compared states relaxed and with the full k-points, the best other state (spins opposed in none of the Np–Pu pairs at 3.43 Å, half of Np–Np at 4.83 Å and half at 6.86 Å) lies 0.3 meV per Np or Pu atom higher. The list leaves out further states, from −37 up.", "The list's differences are far larger than the final runs', so its states probably have other fillings of the orbitals, and those differences aren't couplings of the spins.", "Its bands and formation energy have no values with spin–orbit coupling, since the further runs for that didn't find the crystal's gap again, even without the coupling.", "The sizes of their spin moments in μB with the coupling, and in brackets without it, are: Np 1.03 (1.16), Pu 3.25 (3.36), net 4.78 (5.00) per formula unit."]}}